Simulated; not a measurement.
{"formula": "La3YZr4O14", "space_group": "R-3m", "property": "relaxed structure and formation energy", "method": {"name": "r²SCAN", "program": "dft", "known_error": "On oxides and halides in our tests, it missed measured formation enthalpies by 0.07 eV per atom and volumes by 1% on average. Its competing phases and elements may have used any of our builds. Put on one zero, their energies agreed within 0.13 meV per atom in nine of ten, but about one magnetic run in fifty ended in another state."}, "notes": ["A learned potential took the relaxation's first steps, and DFT finished it. No distortion of lower symmetry was looked for, except any that an order of spins or orbitals brings, so the crystal may be unstable against one.", "The hull is built from a list of measured and predicted phases of these elements, in the same method. Most of those were relaxed by a learned potential and then loosely by DFT, which in a few left the potential's cell as it was.", "In our tests the cohesive energies of 22 transition metals missed by 0.4 eV per atom on average, and a compound carries its elements' errors in proportion.", "A label such as Zr1 counts that element's sites, in the structure's order.", "Our list of phases has no other structure of this formula, so none was compared.", "The gap in r²SCAN is typically 20 to 30% too narrow, by our tests."], "values": {"formation_energy_eV_per_atom": -3.793, "energy_above_hull_meV_per_atom": 16, "cohesive_energy_eV_per_atom": 7.36, "band_gap_eV": 4.26, "gap_is_direct": true, "least_direct_gap_eV": 4.26, "density_g_per_cm3": 5.87, "volume_Å3_per_atom": 14.07, "magnetic_order": "none", "dimensions_of_bonding": 3, "is_polar": false, "nearest_neighbours_Å": {"Zr–O": 2.1, "Y–O": 2.21, "La–O": 2.36}, "neighbours": {"La": "8 O (2 at 2.36, 4 at 2.61 and 2 at 2.63 Å)", "Y": "8 O (2 at 2.21 and 6 at 2.59 Å, the nearest two 180° apart)", "Zr1 and Zr2": "6 O at 2.10 Å [ZrO₆ octahedron, angles 81 to 99°]", "O1": "1 Y at 2.21 Å and 3 La at 2.36 Å", "O2": "2 Zr at 2.10 Å (129° apart) and 2 La at 2.61 Å", "O3": "2 Zr at 2.10 Å (129° apart), 1 Y at 2.59 Å and 1 La at 2.63 Å"}, "shortest_distances_of_other_pairs_Å": {"La–Y": 3.8, "La–Zr": 3.8, "Zr–Zr": 3.8, "La–La": 3.8, "Y–Zr": 3.8}, "lowest_mixture_of_other_formulas": [{"formula": "La2Zr2O7", "space_group": "Fd-3m", "share_of_atoms": 0.75, "formation_energy_eV_per_atom": -3.801, "structure_is_from": "the Materials Project"}, {"formula": "Y4Zr3O12", "space_group": "P-1", "share_of_atoms": 0.173, "formation_energy_eV_per_atom": -3.844, "structure_is_from": "the Materials Project"}, {"formula": "Y2Zr4O11", "space_group": "Cm", "share_of_atoms": 0.077, "formation_energy_eV_per_atom": -3.811, "structure_is_from": "our own calculations"}], "energy_above_that_mixture_meV_per_atom": 16}, "structure": {"cell": {"a": 7.594, "c": 18.588}, "sites": [["La", "9d", 0.5, 0, 0.5], ["Y", "3a", 0, 0, 0], ["Zr", "3b", 0, 0, 0.5], ["Zr", "9e", 0.5, 0, 0], ["O", "6c", 0, 0, 0.119], ["O", "18h", 0.1389, 0.8611, 0.4445], ["O", "18h", 0.1402, 0.8598, 0.6933]], "relaxed_in": "r²SCAN", "before_relaxation": {"source": "a guess, made by putting other elements into another crystal's structure, and relaxing or resizing it with learned potentials", "space_group": "R-3m", "cell": {"a": 7.581, "c": 18.575}, "sites": [["La", "9d", 0.5, 0, 0.5], ["Y", "3a", 0, 0, 0], ["Zr", "3b", 0, 0, 0.5], ["Zr", "9e", 0.5, 0, 0], ["O", "6c", 0, 0, 0.1193], ["O", "18h", 0.139, 0.861, 0.4445], ["O", "18h", 0.1405, 0.8595, 0.6933]]}}, "notes_on_the_results": {"notes": ["Through its 8 O, La shares edges with 4 La, 2 Y and 6 Zr. Through its 8 O, Y shares edges with 6 La and 6 Zr. Through its 6 O, Zr1 shares edges with 6 La, and corners with 6 Zr (Zr–O–Zr 129°). Through its 6 O, Zr2 shares edges with 4 La and 2 Y, and corners with 6 Zr (Zr–O–Zr 129°).", "The formation energy is relative to double hcp La, hcp Y (ferromagnetic in r²SCAN, unlike the real metal; the moments lower that metal by about 40 meV per Y atom), ω-Zr (lower in r²SCAN than its usual form) and O₂ molecules.", "The relaxed crystal is itself among the listed phases, one built by analogy with a form of La₃NdZr₄O₁₄.", "No moments survive from a start with parallel spins.", "The band gap is direct, at Γ."]}, "run_times": {"relaxation_and_ground_state": ["The learned potential PET-MAD, first guess at the structure, which DFT may not use (22 atoms): 12 s on 4 vCPUs (AMD EPYC).", "r²SCAN single point, 2 runs (22 atoms): 14 s (3×3×3 k-mesh, spin-polarised) and 15 s (5×5×5 k-mesh) on 4 vCPUs (AMD EPYC).", "r²SCAN relaxation (22 atoms, 3×3×3 k-mesh, 5 steps): 15 s on 4 vCPUs (AMD EPYC).", "r²SCAN single point with band energies (22 atoms, 3×3×3 k-mesh, bands at 32 k-points): 6 s on 16 vCPUs (AMD EPYC).", "r²SCAN single point with band energies (22 atoms, 3×3×3 k-mesh, bands at 8 k-points): 9 s on 4 vCPUs (AMD EPYC).", "Together these used 5.9 vCPU-minutes."]}}